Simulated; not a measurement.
{"formula": "CaNbO2N", "space_group": "Pmc2_1", "property": "relaxed structure and formation energy", "method": {"name": "r²SCAN", "program": "dft", "known_error": "On oxides and halides in our tests, it missed measured formation enthalpies by 0.07 eV per atom and volumes by 1% on average. Its competing phases and elements may have used any of our builds. Put on one zero, their energies agreed within 0.13 meV per atom in nine of ten, but about one magnetic run in fifty ended in another state."}, "notes": ["A learned potential took the relaxation's first steps, and DFT finished it. No distortion of lower symmetry was looked for, except any that an order of spins or orbitals brings, so the crystal may be unstable against one.", "The hull is built from a list of measured and predicted phases of these elements, in the same method. Most of those were relaxed by a learned potential and then loosely by DFT, which in a few left the potential's cell as it was.", "In our tests the cohesive energies of 22 transition metals missed by 0.4 eV per atom on average, and a compound carries its elements' errors in proportion.", "A label such as Ca1 counts that element's sites, in the structure's order.", "The formation energy is relative to fcc Ca, bcc Nb, O₂ molecules and N₂ molecules.", "The gap in r²SCAN is typically 20 to 30% too narrow, by our tests."], "values": {"formation_energy_eV_per_atom": -2.545, "energy_above_hull_meV_per_atom": 2, "cohesive_energy_eV_per_atom": 6.34, "band_gap_eV": 2.07, "gap_is_direct": false, "least_direct_gap_eV": 2.25, "density_g_per_cm3": 4.78, "volume_Å3_per_atom": 12.43, "magnetic_order": "none", "dimensions_of_bonding": 3, "is_polar": true, "nearest_neighbours_Å": {"Nb–N": 1.86, "Nb–O": 1.97, "Ca–O": 2.31}, "neighbours": {"Ca1": "6 O at 2.31 to 2.72 Å and 2 N at 2.83 Å [2 more O at 3.15 to 3.20 Å]", "Ca2": "4 O (1 at 2.32, 1 at 2.40 and 2 at 2.71 Å) and 4 N (2 at 2.51 and 2 at 2.60 Å)", "Nb": "2 N at 1.86 and 2.11 Å and 4 O (3 at 1.97 to 2.04 and 1 at 2.32 Å) [NbN₂O₄ octahedron, uneven bonds, angles 82 to 99°]", "O1 and O2": "2 Nb at 2.03 to 2.04 Å (140 to 157° apart) and 2 Ca at 2.32 to 2.67 Å", "O3": "2 Nb at 1.97 and 2.32 Å and 3 Ca (1 at 2.31, 1 at 2.71 and 1 at 2.72 Å)", "N": "2 Nb at 1.86 and 2.11 Å (158° apart) and 3 Ca (1 at 2.51, 1 at 2.60 and 1 at 2.83 Å)"}, "shortest_distances_of_other_pairs_Å": {"Ca–Nb": 3.22, "Nb–Nb": 3.82, "Ca–Ca": 3.9}, "lowest_mixture_of_other_formulas": [{"formula": "Ca4Nb2O9", "space_group": "P2_1/c", "share_of_atoms": 0.667, "formation_energy_eV_per_atom": -3.243, "structure_is_from": "the Materials Project"}, {"formula": "Nb3N5", "space_group": "Cmcm", "share_of_atoms": 0.178, "formation_energy_eV_per_atom": -1.075, "structure_is_from": "the Materials Project"}, {"formula": "CaNb2N4", "space_group": "Cmcm", "share_of_atoms": 0.156, "formation_energy_eV_per_atom": -1.25, "structure_is_by_analogy": true}], "energy_above_that_mixture_meV_per_atom": 2}, "measured": ["Measured on CaNbO2N (alloy, Pnma): band gap 2.1 eV (optical absorption edge).", "Measured on CaNbO2N (Pnma): optical gap 1.9 eV (powder, diffuse reflectance onset)."], "structure": {"cell": {"a": 7.794, "b": 5.575, "c": 5.719}, "sites": [["Ca", "2a", 0, 0.2376, 0], ["Ca", "2b", 0.5, 0.2525, 0.0872], ["Nb", "4c", 0.2547, 0.2632, 0.5567], ["O", "2a", 0, 0.3345, 0.5433], ["O", "2b", 0.5, 0.1537, 0.4954], ["O", "4c", 0.2035, 0.039, 0.222], ["N", "4c", 0.2965, 0.4602, 0.8126]], "relaxed_in": "r²SCAN", "before_relaxation": {"source": "a calculated one from the Open Quantum Materials Database", "space_group": "Pmc2_1", "cell": {"a": 7.822, "b": 5.565, "c": 5.715}, "sites": [["Ca", "2a", 0, 0.2323, 0], ["Ca", "2b", 0.5, 0.2558, 0.0964], ["Nb", "4c", 0.255, 0.2636, 0.5627], ["O", "2a", 0, 0.3446, 0.5598], ["O", "2b", 0.5, 0.1456, 0.5029], ["O", "4c", 0.1982, 0.0414, 0.2345], ["N", "4c", 0.3015, 0.4608, 0.8242]]}}, "notes_on_the_results": {"notes": ["Through its 6 O and 2 N, Ca1 shares faces with 2 Nb, edges with 4 Ca and 4 Nb, and corners with 6 Ca and 2 Nb. Through its 4 O and 4 N, Ca2 shares faces with 2 Nb, edges with 4 Ca and 4 Nb, and corners with 6 Ca and 2 Nb. Through its 4 O and 2 N, Nb shares faces with 2 Ca, edges with 4 Ca, and corners with 2 Ca and 6 Nb (Nb–O/N–Nb 140 to 158°).", "Another structure of this formula, one from the Materials Project in space group P2_1/c, lies 60 meV per atom above the crystal.", "No moments survive from a start with parallel spins.", "The band gap is indirect, from the zone-boundary point k = (0, 0.5, 0) to Γ. The least direct gap lies at a point near k = (0, 0.08, 0). Here k is in the reciprocal axes of the conventional cell."]}, "run_times": {"relaxation_and_ground_state": ["The learned potential PET-MAD, first guess at the structure, which DFT may not use (20 atoms): 11 s on 4 vCPUs (Intel Xeon).", "r²SCAN single point, 2 runs (20 atoms): 25 s (36 k-points, spin-polarised) and 31 s (150 k-points) on 4 vCPUs (AMD EPYC).", "r²SCAN relaxation (20 atoms, 36 k-points, 7 steps): 29 s on 4 vCPUs (AMD EPYC).", "r²SCAN single point with band energies (20 atoms, 36 k-points, bands at 71 k-points): 16 s on 16 vCPUs (AMD EPYC).", "r²SCAN single point with band energies, 3 runs (20 atoms, 36 k-points): from 15 s (bands at 8 k-points) to 21 s (bands at 20 k-points) on 4 vCPUs (AMD EPYC), summing to 52 s.", "Together these used 14 vCPU-minutes."]}}